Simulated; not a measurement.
{"film": "ZrSi2", "face": "ZrSi₂(021)", "precursor": "ZrBr4", "co_reactants": ["SiH2Cl2"], "about": "A calculated cycle of thermal atomic layer deposition (ALD), in growth on one face of the film itself, so it says nothing of nucleation on another material. Its values are calculated, and use a measurement only where they say so. The precursor and the process may never have been tried, and volatility wasn't calculated. * marks an adsorbed species, (g) a gas and (s) a solid. Formulas show which atoms are joined, and no multiple bonds.", "caveat": "In rev-vdW-DF2's tests of this slab with Cl, CO and an adatom, a finer k-mesh than the energies' moved an energy of adsorption by up to 0.02 eV (1.3%), a wider cell (where the site was the same) by 0.03 eV (2.3%), and more held layers by 0.10 eV (7.1%), where the percentages are of those energies' mean size. By rev-vdW-DF2's static energies this ending would take up more Si even at the film's Si-poor limit, so a lone fragment here binds to a face that would probably be partly covered.", "series": ["Thermal ALD on ZrSi₂(021) with SiH2Cl2, in which the metal's precursor changes", "Thermal ALD on ZrSi₂(021) from ZrBr4, in which the co-reactant changes", "Thermal ALD from ZrBr4 and SiH2Cl2, in which the film or its face changes"], "conditions": "ZrBr4 at 10 Pa for 2 s, then SiH2Cl2 at 100 Pa for 10 s, each followed by 5 s in vacuum.", "method": {"slab": "The slab was cut from the crystal at rev-vdW-DF2's lattice (a = 3.698, b = 14.789, c = 3.674 Å), and is 8.9 Å thick, with its lowest 56% of atoms held and Si outermost. In rev-vdW-DF2 it had the lowest surface energy, by only 2.8%, of 36 endings of 9 low-index faces that aren't polar, each in its smallest cell, at chemical potentials midway between those of the film's equilibria with its two neighbouring solids.", "dft": "Plane-wave PAW DFT in our DFT code. Each adsorbed fragment and each step was calculated alone on a slab about 11 to 14 Å wide. Learned potentials proposed poses and paths, and rev-vdW-DF2 gave the structures and the adsorbates' harmonic vibrations. r²SCAN+rVV10, optB88-vdW and RPBE are single points on those. optB88-vdW is close kin to rev-vdW-DF2, so their agreement shows little. RPBE has no dispersion, and can leave a molecule unbound on those structures, which acts as a false barrier to its landing, so its kinetics means little for bulky precursors.", "network": "The steps were listed by rule: the loss of each ligand, the scissions of small fragments, chosen transfers of H and of ligands, and the ways to volatile products. A step outside that list may be faster. A metal complex or silane that any of our cycles doses is taken only in the pose in which it lands, even where a step makes it on the face. Some have a form that is lower by 0.2 to about 2 eV, so such a step can be far too slow.", "rates": "Harmonic transition-state theory, on the adsorbates' own modes less a saddle's lowest, with those under 50 cm⁻¹ raised to that, and ideal gases with their full entropy. There's no tunnelling, and equivalent paths count once. Diffusion and a molecule's landing in its adsorbed state are assumed to have no barrier. An atom joins or leaves a solid, with no barrier, as a bare adatom. On a flat face a lone one usually lies well above the solid, so the last ligand may leave more easily at a real step or island. A metal atom can also do so with one of the face's O, as at a kink, and in a further run with one halogen. Either can give etching, which may or may not be real. Where DFT's layers of a compound film's own elements, or of Al or Zn, gather into islands, atoms also pass straight between those and the solids, which can speed etching as well as growth, though a step's values are a lone adatom's. Other atoms first have to leave theirs.", "simulation": "Our own mean-field rate equations, with 15 sites a nm² and nothing fitted to measurements, ran from the clean face for up to 100 cycles. Residues can go on building up for thousands, so even a growth that isn't marked as still changing may later fall, or stop. By-products never return, one with a metal, Si or B but no C or H leaves no faster than its vapour pressure in that functional allows (where it isn't also a reactant, and the calculated solids and 100 Pa of O2 can make it up; RPBE's is often many powers of ten above the others', and can give false etching), and the face keeps its structure. In a cycle, residues stay on top and block the face, and a solid that their chemical potentials favour is only noted. The precursor was also run by itself, on the steps that all its cycles on this face share, and once more with its metal's carbides, nitrides, oxides and phosphides free to grow and one atomic layer of the film within reach. Any carbon of its own can also become graphite, with no barrier, in a third such run, and in no other. In those three its own O, and its N except on a nitride, are crowded as its other fragments are. No other solid has a surface of its own, so the model can miss the growth of an oxide that ends a real window. The cycles ended sooner only where they repeated exactly, or were very slow to integrate. Any others are marked as still changing if their deposit varied by over 5% plus 0.005 atoms a nm² in the last 30, unless they swing. A swing's mean can depend on the time steps. The metal and each calculated compound of the film's two elements can grow, with no barrier to nucleation or to mixing, though a bare metal atom reaches a compound only through its pure solid, and one atomic layer of the earlier film can react in each cycle, or in the whole of a reactant's run by itself. Many windows rest on that depth. Si or B that nothing takes up stays adsorbed, so its dose limits itself by assumption. Bare foreign adatoms that are under 1e-20 a site name no solid, unless the face also holds islands of them, or bare carbon chains.", "crowding": "A fragment's binding weakens as in DFT's layers of it, or of one with the same two or more atoms other than H, and steeply beyond the densest, which a small cell can make too sharp for a large ligand. Any other, and NH3, is raised by the layer's spreading pressure times its van der Waals footprint, and if it's volatile by at most its binding. Any attraction in DFT's layers is left out, unless single atoms gather into islands. A gas with a calculated vapour pressure counts as volatile above 1e-4 Pa, a sharp switch that can itself start or stop the growth. Only this cycle's own layers lend their curves, so another cycle on this face may crowd the same fragment differently. A molecule that may lie on top of the layer takes almost no room, so one that evaporates slowly can pile up past a layer. A metal complex's saddle is raised as its reactants are, and any other by the mean of its two sides. There are no hydrogen bonds between unlike species, so NH3 and H2O are hindered too much. In 5678 of our rev-vdW-DF2 calculations of a fragment or a saddle in a layer of another, made after this rule was chosen, the mean rise was 0.52 eV, and 0.80 eV by this rule, whose mean error was 0.50 eV (77% of the rises' mean size). 40% of those layers were of O, CO, Cl or F, and 75% on pure metals. A full layer can jam, since a step's products need their whole size in it, which can give a false lack of growth. Growth can be very sensitive to those sizes: making one residue 7% smaller cut one cycle's a hundredfold, and giving fragments that differ only in H their own sizes, in place of one, moved some onsets by over 200 K, in several functionals alike. The model also assumes that H crowds only H, that bare metal atoms crowd only each other, that a co-reactant's own O, N, halogen, Si, B, Al or Zn species crowd only each other (but for O beside a halide or oxide precursor), and that all the rest crowd each other. In DFT's layers those groups do crowd each other. The assumption stands in for a real layer's defects and for reactions on top of it, so the groups' amounts can add up to more than a real face holds. One further run has a single group."}, "checks_against_measurements": ["This model missed our pass mark against published processes (70% of each outcome right, and temperatures within 50 K, better than guessing their median and 75% in order). So did an earlier version, whose cases guided its changes. It ran at its own doses, on flat faces, and is fitted to no case, but wasn't built blind to any. Growth counted, self-limited or not, at any temperature that the paper tried, unless one foreign solid stayed favoured. The figures are rev-vdW-DF2's. Its new cases are too few for a pass. Of 6 processes that grew the metal, it grew it in 3, but all of those are just old cases with one more dose. In 6 that grew an oxide or a nitride, it grew no metal, but nothing else either. For 7 precursors, its temperatures of decomposition were a mean 219 K from the published ones (42% of the absolute temperature; +162 K with its sign), or 120 K (23%; +40 K) if their carbon can become graphite, against 85 K for guessing their median. Many of the published ones are only upper bounds, and one is disputed. On the old cases, which are no test of the changes, it grew the metal in 19 of the 24 that did (RPBE in 4, and rev-vdW-DF2 in 2 if every adsorbate crowds every other), and wrongly in 3 of the 11 that didn't. It was off by 78 K (16%; +58 K) in 18 lowest reported temperatures of growth, against 47 K for guessing, and by 267 K (50%; +255 K) in 8 of decomposition, or 126 K (24%; +37 K) with graphite, against 86 K. Temperatures outside 50 to 650 °C count as those ends, and without graphite 9 of the 15 precursors didn't decompose below 650 °C. Most of the processes that grew the metal burn the ligands of Ru, Rh or Ir, and none confirms the model's growth from a chloride, or of a silicide or an aluminide.", "The model also missed our pass mark on published processes for Co, Cu, Ni, Pt, W and four nitrides, with no silicide or aluminide among them. They were listed beforehand, but the model was then changed after runs on closely related cycles, and a few weren't calculated. In rev-vdW-DF2 it grew the metal in 13 of 15 that did (7 if every adsorbate crowds every other, and 4 in RPBE), though two of those were only a Cu precursor's own decomposition. The count stayed at 13 until more of nitrogen's steps were added, which made it 14, but that came after these results had been seen, so the gain is no test. It grew the metal in just 2 of 12 more that had been set aside as poorer tests. It grew a conducting nitride in 2 of 10 that did, and only from 450 °C. Of 28 that gave an oxide, another nitride or nothing, it wrongly grew the conductor in 11 (4 with that crowding), and nothing in 14. With O₂ or O₃ as the only co-reactant, all 12 processes of Co, Cu, Ni and W really gave oxides, but it gave the metal in 7. It was off by a mean 122 K (23% of the absolute temperature; +89 K with its sign) in 11 lowest reported temperatures of growth, most of all on the nitrides, against 79 K for guessing their median. In 11 temperatures of decomposition, many only bounds and none on Cu or Ni, it was off by 264 K (51%; +264 K), or 135 K (26%; +84 K) with graphite, against 66 K. Those figures count as 650 °C the 2 that didn't grow below that, and the 7 that didn't decompose (1 with graphite).", "Against the tabulated enthalpies of 26 whole reactions of 12 precursors (halides, carbonyls and RuO₄), for each molecule of precursor, the mean absolute error was 1.57 eV (47% of the mean size) in rev-vdW-DF2, 1.59 (47%) in r²SCAN+rVV10, 1.94 (57%) in optB88-vdW and 1.76 (52%) in RPBE. Every one was too far uphill in every method, so the methods' spread doesn't show this error. VASP repeated three of them in all but RPBE, and was a further 0.05 to 0.36 eV uphill (2% to 13% of the error). In rev-vdW-DF2, 93 differences between them of over 0.3 eV (5.1 on average) were 15% off, and 95% had the right sign. So rev-vdW-DF2 missed our pass mark (0.5 eV and 15%). For 3 that burn two precursors' ligands, the mean absolute error was 5.53 eV (8.9% of the mean size) in rev-vdW-DF2, 4.46 (7.1%) in r²SCAN+rVV10, 5.67 (9.1%) in optB88-vdW and 4.88 (7.8%) in RPBE. So rev-vdW-DF2 missed our pass mark (the same).", "Against 15 barriers of small molecules on Ru, Rh, Ir and NiAl, derived from measurements (three are those of functionals that match molecular beams, one of them RPBE), the mean absolute error was 0.41 eV (46% of the mean size) in rev-vdW-DF2, 0.50 (55%) in r²SCAN+rVV10, 0.35 (39%) in optB88-vdW and 0.16 (18%) in RPBE. On average rev-vdW-DF2 put the 7 from the gas 0.56 eV (77%) too low, the 5 splittings on the surface 0.29 eV (31%) too low and the 3 recombinations 0.28 eV (22%) too high. In rev-vdW-DF2, 29 differences between them of over 0.2 eV (0.87 on average) were 58% off, and 86% had the right sign. So rev-vdW-DF2 missed our pass mark (0.2 eV and 25%, with differences under 50% off and 85% right in sign). RPBE met it. Trends between faces are barely tested. No measured case had a halogen, a precursor or a large ligand, or was on Mo or a silicide.", "Against 9 binding energies of H, O and small molecules on Ru, Rh and Ir, derived from measurements, the mean absolute error was 0.33 eV (29% of the mean size) in rev-vdW-DF2, 0.49 (43%) in r²SCAN+rVV10, 0.33 (29%) in optB88-vdW and 0.29 (25%) in RPBE. In rev-vdW-DF2, all of them were too strong. RPBE's error is mostly that of NH₃ and two alkanes, which it binds too weakly or not at all. In rev-vdW-DF2, 7 differences between them of over 0.2 eV (0.61 on average) were 25% off, and 100% had the right sign. So rev-vdW-DF2 missed our pass mark (0.2 eV and 25%, with differences under 50% off and 85% right in sign). Trends between faces are barely tested. No measured case had a halogen, a precursor or a large ligand, or was on Mo or a compound."], "this_network": {"fragments": 48, "steps": {"with a saddle": 61, "with no saddle on their lowest proposed path": 1, "with an estimated top": 4, "dropped, since a fragment of theirs falls apart by itself": 2}, "layers": 8}, "how_steps_are_given": "Each functional's list is the reaction energy and the barrier (electronic, in eV), and log10 of the rate constant per second at 200, 300 and 400 °C. All are for the bare face, and count from reactants that lie apart, so crowding changes them. A rate is the constant times each reactant's coverage, and a landing's is for one site at its dose's pressure. The bonds and the prefactor are rev-vdW-DF2's, and the prefactor goes with the electronic barrier at 300 °C. The lists of fastest steps rank only scissions, chosen transfers and desorption, and not additions or most other reverse steps, which may be faster.", "cycle": {"simulation": "rev-vdW-DF2's at 625 °C", "outcome": "self-limited growth", "its last cycle's balance for each Zr atom, to two figures, without traces but with side reactions, which an endless supply of gas can make huge": "9.7 ZrBr4(g) + 700 SiH2Cl2(g) → ZrSi2(s) + 8.2 ZrCl4(g) + 0.47 ZrBr3(g) + 16 SiBr2(g) + 680 SiCl2(g) + 690 H2(g) + 4.9 HBr(g) + 3.5 HCl(g)", "route": "One closed route along that cycle's net flows, for one unit of ZrSi2. Others run beside it, so its net reaction needn't be the balance.", "net": {"reaction": "ZrBr4(g) + 4 SiH2Cl2(g) → ZrSi2(s) + 2 SiCl2(g) + 4 HBr(g) + 4 HCl(g)", "electronic energy, and free energy at 200, 300 and 400 °C with each gas at 1 bar, in eV": {"rev-vdW-DF2": [9.06, 5.72, 5.08, 4.44], "r²SCAN+rVV10": [10.32, 6.97, 6.33, 5.69], "optB88-vdW": [9.78, 6.43, 5.79, 5.15], "RPBE": [9.17, 5.82, 5.18, 4.55]}, "agreement": "The functionals agree on the sign at 300 °C, where they differ by up to 1.25 eV, or 22% of its mean size."}, "doses": [{"dose": "ZrBr4", "sum": "ZrBr4(g) + Si* → ZrSi(s) + 4 Br*", "steps": [{"step": "ZrBr4(g) → ZrBr4*", "rev-vdW-DF2": [-1.75, 0.0, 3.6, 3.6, 3.5], "r²SCAN+rVV10": [-1.73, 0.0, 3.6, 3.6, 3.5], "optB88-vdW": [-1.71, 0.0, 3.6, 3.6, 3.5], "RPBE": [-0.05, 0.0, -1.3, -1.1, -1.0]}, {"step": "ZrBr4* → ZrBr3* + Br*", "rev-vdW-DF2": [-0.87, 0.31, 9.3, 9.9, 10.3], "r²SCAN+rVV10": [-0.97, 0.23, 10.1, 10.5, 10.8], "optB88-vdW": [-0.78, 0.29, 9.5, 10.0, 10.4], "RPBE": [-0.75, 0.18, 10.7, 11.0, 11.2], "bonds_at_the_saddle": "Zr–Br 3.45 Å", "log10_prefactor": 12.6}, {"step": "ZrBr3* → ZrBr2* + Br*", "rev-vdW-DF2": [-0.07, 0.67, 5.6, 6.9, 7.8], "r²SCAN+rVV10": [-0.16, 0.77, 4.6, 6.0, 7.0], "optB88-vdW": [-0.05, 0.69, 5.4, 6.7, 7.6], "RPBE": [-0.26, 0.67, 5.6, 6.8, 7.7], "bonds_at_the_saddle": "Zr–Br 3.55 Å", "log10_prefactor": 12.8}, {"step": "ZrBr2* → ZrBr* + Br*", "rev-vdW-DF2": [0.05, 0.73, 4.9, 6.2, 7.2], "r²SCAN+rVV10": [0.0, 0.84, 3.7, 5.2, 6.3], "optB88-vdW": [0.07, 0.74, 4.8, 6.1, 7.1], "RPBE": [0.0, 0.77, 4.5, 5.9, 6.9], "bonds_at_the_saddle": "Zr–Br 3.17 Å", "log10_prefactor": 12.6}, {"step": "ZrBr* → Zr* + Br*", "rev-vdW-DF2": [0.58, 1.1, 0.6, 2.6, 4.1], "r²SCAN+rVV10": [0.59, 1.26, -1.1, 1.2, 2.9], "optB88-vdW": [0.66, 1.17, -0.1, 2.1, 3.6], "RPBE": [0.82, 1.42, -2.8, -0.1, 1.7], "bonds_at_the_saddle": "Zr–Br 3.37 Å", "log10_prefactor": 12.3}, {"step": "Zr* → Zr(s)", "reaction_energy_eV": {"rev-vdW-DF2": 0.42, "r²SCAN+rVV10": 0.54, "optB88-vdW": 0.37, "RPBE": 0.44}}, {"step": "1/2 Zr(s) + Si* → 1/2 ZrSi2(s)", "times": "2", "reaction_energy_eV": {"rev-vdW-DF2": -0.78, "r²SCAN+rVV10": -0.8, "optB88-vdW": -0.73, "RPBE": -0.72}}, {"step": "ZrSi2(s) → ZrSi(s) + Si*", "reaction_energy_eV": {"rev-vdW-DF2": -0.1, "r²SCAN+rVV10": -0.19, "optB88-vdW": -0.13, "RPBE": -0.17}}]}, {"dose": "SiH2Cl2", "sum": "ZrSi(s) + 4 SiH2Cl2(g) + 4 Br* → ZrSi2(s) + 2 SiCl2(g) + 4 HBr(g) + 4 HCl(g) + Si*", "steps": [{"step": "SiH2Cl2(g) → SiH2Cl2*", "times": "4", "rev-vdW-DF2": [-0.47, 0.0, 4.9, 4.9, 4.8], "r²SCAN+rVV10": [-0.46, 0.0, 4.9, 4.9, 4.8], "optB88-vdW": [-0.5, 0.0, 4.9, 4.9, 4.8], "RPBE": [0.2, 0.2, -1.0, -0.4, 0.0]}, {"step": "SiH2Cl2* → SiHCl2* + H*", "times": "4", "rev-vdW-DF2": [-1.22, 0.1, 11.6, 11.8, 11.8], "r²SCAN+rVV10": [-1.39, 0.11, 11.5, 11.6, 11.7], "optB88-vdW": [-1.15, 0.14, 11.2, 11.4, 11.5], "RPBE": [-1.04, 0.16, 11.0, 11.3, 11.4], "bonds_at_the_saddle": "Si–H 1.63 Å", "log10_prefactor": 12.6}, {"step": "SiHCl2* → SiCl2* + H*", "times": "4", "rev-vdW-DF2": [-0.36, 0.43, 9.0, 9.7, 10.1], "r²SCAN+rVV10": [-0.45, 0.49, 8.3, 9.1, 9.7], "optB88-vdW": [-0.3, 0.53, 7.9, 8.8, 9.4], "RPBE": [-0.37, 0.58, 7.3, 8.3, 9.0], "bonds_at_the_saddle": "Si–H 2.02 Å", "log10_prefactor": 13.4}, {"step": "SiCl2* → SiCl* + Cl*", "times": "2", "rev-vdW-DF2": [-0.87, 0.21, 10.0, 10.4, 10.7], "r²SCAN+rVV10": [-0.89, 0.34, 8.7, 9.3, 9.8], "optB88-vdW": [-0.77, 0.26, 9.5, 10.0, 10.3], "RPBE": [-0.78, 0.3, 9.1, 9.6, 10.0], "bonds_at_the_saddle": "Si–Cl 2.30 Å", "log10_prefactor": 12.3}, {"step": "SiCl2* → SiCl2(g)", "times": "2", "rev-vdW-DF2": [2.33, 2.33, -7.0, -2.9, 0.0], "r²SCAN+rVV10": [2.73, 2.73, -11.3, -6.4, -3.0], "optB88-vdW": [2.27, 2.27, -6.4, -2.4, 0.4], "RPBE": [1.68, 1.68, -0.1, 2.8, 4.8], "log10_prefactor": 17.6}, {"step": "SiCl* → Cl* + Si*", "times": "2", "rev-vdW-DF2": [-0.39, 0.64, 5.8, 7.0, 7.8], "r²SCAN+rVV10": [-0.43, 0.83, 3.8, 5.3, 6.4], "optB88-vdW": [-0.43, 0.59, 6.3, 7.4, 8.2], "RPBE": [-0.15, 0.93, 2.7, 4.4, 5.6], "bonds_at_the_saddle": "Si–Cl 2.58 Å", "log10_prefactor": 12.6}, {"step": "ZrSi(s) + Si* → ZrSi2(s)", "reaction_energy_eV": {"rev-vdW-DF2": 0.1, "r²SCAN+rVV10": 0.19, "optB88-vdW": 0.13, "RPBE": 0.17}}, {"step": "Br* + H* → HBr*", "times": "4", "rev-vdW-DF2": [2.02, 2.14, -8.5, -4.6, -1.8], "r²SCAN+rVV10": [2.25, 2.36, -10.8, -6.5, -3.4], "optB88-vdW": [2.01, 2.13, -8.4, -4.5, -1.7], "RPBE": [1.89, 1.99, -6.9, -3.2, -0.6], "bonds_at_the_saddle": "Br–H 1.47 Å", "log10_prefactor": 14.2}, {"step": "HBr* → HBr(g)", "times": "4", "rev-vdW-DF2": [0.33, 0.33, 11.7, 12.2, 12.5], "r²SCAN+rVV10": [0.32, 0.32, 11.8, 12.3, 12.6], "optB88-vdW": [0.35, 0.35, 11.5, 12.0, 12.3], "RPBE": [-0.12, 0.0, 13.0, 13.1, 13.1], "log10_prefactor": 15.1}, {"step": "Cl* + H* → HCl*", "times": "4", "rev-vdW-DF2": [2.0, 2.05, -7.4, -3.5, -0.8], "r²SCAN+rVV10": [2.19, 2.24, -9.5, -5.3, -2.3], "optB88-vdW": [1.99, 2.03, -7.3, -3.4, -0.7], "RPBE": [1.85, 1.85, -5.8, -2.2, 0.3], "bonds_at_the_saddle": "Cl–H 1.30 Å", "log10_prefactor": 14.5}, {"step": "HCl* → HCl(g)", "times": "4", "rev-vdW-DF2": [0.23, 0.23, 12.6, 12.9, 13.1], "r²SCAN+rVV10": [0.24, 0.24, 12.5, 12.8, 13.0], "optB88-vdW": [0.25, 0.25, 12.5, 12.8, 13.0], "RPBE": [-0.18, 0.0, 13.0, 13.1, 13.1], "log10_prefactor": 15.0}]}]}, "competing_reactions": {"fastest_steps_of_each_reactant_and_ligand": {"ZrBr4*": [{"step": "ZrBr4* + Si* → ZrBr3* + SiBr*", "rev-vdW-DF2": [-0.41, 0.31, 9.3, 9.9, 10.3], "r²SCAN+rVV10": [-0.46, 0.35, 8.9, 9.6, 10.0], "optB88-vdW": [-0.28, 0.31, 9.2, 9.8, 10.2], "RPBE": [-0.54, 0.47, 7.6, 8.4, 9.1], "bonds_at_the_saddle": "Zr–Br 3.19 Å, Br–Si 3.28 Å", "log10_prefactor": 12.6}, {"step": "ZrBr4* → ZrBr3* + Br*", "values": "as above"}, {"step": "ZrBr4* → ZrBr4(g)", "rev-vdW-DF2": [1.75, 1.75, -0.2, 2.9, 5.0], "r²SCAN+rVV10": [1.73, 1.73, 0.0, 3.0, 5.1], "optB88-vdW": [1.71, 1.71, 0.2, 3.2, 5.3], "RPBE": [0.05, 0.05, 13.0, 13.1, 13.1], "log10_prefactor": 18.2}], "SiH2Cl2*": [{"step": "SiH2Cl2* → SiH2Cl2(g)", "rev-vdW-DF2": [0.47, 0.47, 11.8, 12.5, 12.9], "r²SCAN+rVV10": [0.46, 0.46, 11.8, 12.5, 13.0], "optB88-vdW": [0.5, 0.5, 11.4, 12.1, 12.7], "RPBE": [-0.2, 0.0, 13.0, 13.1, 13.1], "log10_prefactor": 16.6}, {"step": "SiH2Cl2* → SiHCl2* + H*", "values": "as above"}, {"step": "SiH2Cl2* → SiH2Cl* + Cl*", "note": "Its top is the highest of several saddles.", "rev-vdW-DF2": [-1.54, 0.2, 10.3, 10.6, 10.9], "r²SCAN+rVV10": [-1.68, 0.22, 10.1, 10.5, 10.7], "optB88-vdW": [-1.47, 0.24, 9.9, 10.3, 10.6], "RPBE": [-1.26, 0.29, 9.4, 9.9, 10.2], "bonds_at_the_saddle": "Si–Cl 2.07 Å", "log10_prefactor": 12.4}]}, "the_precursor_alone": {"about": "One dose and purge of the precursor on the clean face at 400 °C, in rev-vdW-DF2's simulation.", "gases_given_off_less_taken_up_per_nm2": {"ZrBr4(g)": -0.76}, "left_on_each_nm2": {"Si*": 4.2, "Br*": 3.0}, "one_of_its_routes": "ZrSi2(s) + ZrBr4(g) → 2 ZrSi(s) + 4 Br*", "steps": [{"step": "ZrBr4(g) → ZrBr4*", "values": "as above"}, {"step": "ZrBr4* → ZrBr3* + Br*", "values": "as above"}, {"step": "ZrBr3* → ZrBr2* + Br*", "values": "as above"}, {"step": "ZrBr2* → ZrBr* + Br*", "values": "as above"}, {"step": "ZrBr* → Zr* + Br*", "values": "as above"}, {"step": "Zr* → Zr(s)", "values": "as above"}, {"step": "ZrSi2(s) → ZrSi(s) + Si*", "times": "2", "values": "as above"}, {"step": "1/2 Zr(s) + Si* → 1/2 ZrSi2(s)", "times": "2", "values": "as above"}]}, "by_thermodynamics": {"about": "Each reactant's most favourable overall reaction by itself or with the film, whatever its rate, among the calculated solids and this network's gases, by rev-vdW-DF2's free energy at 300 °C.", "ZrBr4": "none", "SiH2Cl2": {"reaction": "1/2 ZrSi2(s) + SiH2Cl2(g) → 2 Si(s) + 1/2 ZrCl4(g) + H2(g)", "electronic energy, and free energy at 200, 300 and 400 °C with each gas at 1 bar, in eV": {"rev-vdW-DF2": [-0.41, -0.66, -0.7, -0.75], "r²SCAN+rVV10": [-0.39, -0.64, -0.68, -0.73], "optB88-vdW": [-0.57, -0.82, -0.86, -0.91], "RPBE": [-0.38, -0.63, -0.67, -0.72]}, "agreement": "The functionals agree on the sign at 300 °C, where they differ by up to 0.19 eV, or 26% of its mean size."}}, "decomposition_in_the_gas": {"method": "Single points in Gaussian bases in our DFT code, on PBE0-D3(BJ) structures, for the single steps that a search with the learned potential OrbMol-v2 found likeliest. Saddles have transition-state theory's rates, and bonds that break without one a ceiling, from rejoining at every collision. The rates are for 10 Pa of the vapour in 100 Pa of N2, and are forward ones alone, so less is lost where the products rejoin. Surfaces, chains and routes of several steps aren't counted, and can be far faster. Against 5 measured rates of silanes' and aluminium alkyls' eliminations at high pressure, the rates were off by a mean factor of 18.1 in ωB97M-V, 19.8 in PBE0-D3(BJ) and 86.0 in r²SCAN-D4. As free-energy barriers, in ωB97M-V, 8 differences between them of over 0.2 eV (0.68 on average) were 29% off, and 100% had the right sign. So ωB97M-V missed our pass mark (tenfold, with differences under 50% off and 85% right in sign). No transition metal's rate was checked, nor the slowing at low pressure. These rates aren't in the simulation.", "ZrBr4": {"fastest_at_400_°C": "ZrBr4 → ZrBr3 + Br", "log10 of a ceiling on the calculated channels' forward rate per second at 200, 300 and 400 °C": {"ωB97M-V": [-26.1, -18.9, -14.0], "PBE0-D3(BJ)": [-27.4, -20.0, -14.9], "r²SCAN-D4": [-28.3, -20.7, -15.5], "ωB97M(2)": [-27.6, -20.1, -15.0], "CCSD(T)": [-27.6, -20.1, -15.0]}}, "SiH2Cl2": {"fastest_at_400_°C": "SiH2Cl2 → SiHCl + HCl", "log10 of the calculated channels' forward rate per second at 200, 300 and 400 °C": {"ωB97M-V": [-18.9, -13.3, -9.4], "PBE0-D3(BJ)": [-17.4, -12.1, -8.4], "r²SCAN-D4": [-18.2, -12.7, -8.9], "ωB97M(2)": [-19.7, -14.0, -10.0], "CCSD(T)": [-19.3, -13.6, -9.7]}}}}, "simulated_growth": {"about": "Simulated every 25 °C. Growth is the metal's atoms a nm² in the last cycle, and counts from 0.15. It's unlimited, as in chemical vapour deposition, if it's over 30 or if a dose of the precursor by itself still deposits over a quarter as much after 200 to 1,900 s of it, on the shared steps, which lack any traps or routes that this cycle's add. That deposit may then still be changing, by tenfold or more. What one reactant deposits otherwise is named at about that share, and etching is a net loss of the metal. Such rates assume an endless supply of gas. Self-limited growth needn't be saturated, since the cycle may clear the residues that stop a reactant by itself. A window is where growth is self-limited, the metal's share of the deposit is within 9 at.% of the film's, the precursor doesn't go on depositing with its residues, and no foreign solid is named. One is named only if it's favoured at the end of every dose (in unlimited growth, of the precursor's), among the elements and the incomplete set of compounds, nearly all binary, that were calculated. The face also has to hold over one atom a nm² of each of its foreign elements, even if only in whole ligands, so a solid may be favoured within a window too. Of several, the one that gains most for each of its atoms is named, though another may be more stable. All four functionals put every checked deposition from a halide, a carbonyl or RuO4 too far uphill, by about half of its enthalpy's mean size, so a lack of growth, or etching, may be false even where they agree.", "rev-vdW-DF2": {"outcomes": {"50 to 250 °C": "no growth of ZrSi2, with solid ZrCl3 favoured", "275 to 600 °C": "no growth of ZrSi2", "625 °C": "self-limited growth", "650 °C": "self-limited growth; a dose converts or removes nearly all of the main solid within reach, so the amounts may depend on that assumed depth"}, "°C": [100, 150, 200, 250, 300, 350, 400], "Zr in a cycle": [0, 0, 0, 0, 0, 0, 0.0051], "Si in a cycle": [0, 0, 0, 0, 0, 0, 0.01], "Zr from the precursor alone": [0, 0, 0.028, 0, 0, 0, 0], "at_400_°C_where_the_cycles_give_no_growth": {"left_on_each_nm2": {"Si*": 6.6, "Br*": 3.3}, "most_limiting_step": "SiH2Cl2* → SiHCl2* + H*, in the dose and purge of SiH2Cl2. Its barrier on the bare face is 0.10 eV. Made ten times faster both ways, it raises the growth a few cycles later from 0.0051 to 0.043, the most of 17 tried that pile up no residue. Over the last 20 of 200 more cycles the mean growth is 0.043 with that haste, and 0.0051 without."}}, "r²SCAN+rVV10": {"outcomes": {"50 to 275 °C": "no growth of ZrSi2, with solid ZrCl3 favoured", "300 to 650 °C": "no growth of ZrSi2"}, "°C": [100, 150, 200, 250, 300, 350, 400], "Zr in a cycle": [0, 0, 0, 0, 0, 0, 0.01], "Si in a cycle": [0, 0, 0, 0, 0.0057, 0.0062, 0.02], "Zr from the precursor alone": [0, 0, 0, 0.023, 0, 0, 0], "still_changing_in_the_last_cycle": "400 °C", "at_400_°C_where_the_cycles_give_no_growth": {"left_on_each_nm2": {"Si*": 4.5, "Br*": 3.3, "SiBr*": 2.2}, "most_limiting_step": "SiBr* + H* → HBr* + Si*, in the dose and purge of SiH2Cl2. Its barrier on the bare face is 1.90 eV. Made ten times faster both ways, it raises the growth a few cycles later from 0.0069 to 0.013, the most of 4 tried that pile up no residue. Over the last 20 of 200 more cycles the mean growth is 0.013 with that haste, and 0.0063 without."}}, "optB88-vdW": {"outcomes": {"50 to 275 °C": "no growth of ZrSi2, with solid ZrCl3 favoured", "300 to 600 °C": "no growth of ZrSi2", "625 to 650 °C": "no growth of ZrSi2; a dose converts or removes nearly all of the main solid within reach, so the amounts may depend on that assumed depth"}, "°C": [100, 150, 200, 250, 300, 350, 400], "Zr in a cycle": [0, 0, 0, 0, 0, 0, 0], "Si in a cycle": [0, 0, 0, 0, 0, 0, 0.0087], "Zr from the precursor alone": [0, 0, 0.017, 0.017, 0, 0, 0], "at_400_°C_where_the_cycles_give_no_growth": {"left_on_each_nm2": {"Si*": 6.6, "Br*": 3.2}, "most_limiting_step": "SiH2Cl2* → SiHCl2* + H*, in the dose and purge of SiH2Cl2. Its barrier on the bare face is 0.14 eV. Made ten times faster both ways, it raises the growth a few cycles later from 0.0044 to 0.01, the most of 20 tried that pile up no residue. Over the last 20 of 200 more cycles the mean growth is 0.0098 with that haste, and 0.0044 without."}}, "RPBE": {"outcomes": {"50 to 650 °C": "no growth of ZrSi2"}, "°C": [100, 150, 200, 250, 300, 350, 400], "Zr in a cycle": [0, 0, 0, 0, 0, 0, 0], "Si in a cycle": [0, 0, 0, 0, 0, 0, 0], "Zr from the precursor alone": [0, 0, 0, 0, 0, 0, 0], "at_400_°C_where_the_cycles_give_no_growth": {"left_on_each_nm2": {"Si*": 6.5, "Br*": 0.68}}}, "rev-vdW-DF2, if every adsorbate crowds every other": {"50 to 625 °C": "no growth of ZrSi2", "650 °C": "no growth of ZrSi2; a dose converts or removes nearly all of the main solid within reach, so the amounts may depend on that assumed depth"}, "rev-vdW-DF2, if a metal atom can join or leave the film with one halogen, as at a kink": {"50 to 225 °C": "no growth of ZrSi2, with solid ZrCl3 favoured", "250 to 625 °C": "no growth of ZrSi2", "650 °C": "no growth of ZrSi2; a dose converts or removes nearly all of the main solid within reach, so the amounts may depend on that assumed depth"}}, "one_simulated_cycle": {"about": "Cycle 5 of rev-vdW-DF2's simulation at 625 °C, on each nm². Only the largest amounts are given.", "doses": [{"dose": "ZrBr4", "gases_given_off_less_taken_up": {"SiBr2(g)": 2.6, "ZrBr4(g)": -1.6, "ZrBr3(g)": 0.077}, "left_after_its_purge": {"Si*": 6.6, "Br*": 1.8}, "change_in_solids": {"ZrSi(s)": 5.0, "ZrSi2(s)": -3.6}}, {"dose": "SiH2Cl2", "gases_given_off_less_taken_up": {"SiH2Cl2(g)": -110, "H2(g)": 110, "SiCl2(g)": 110, "ZrCl4(g)": 1.3, "HBr(g)": 0.8, "HCl(g)": 0.58, "SiBr2(g)": 0.025}, "left_after_its_purge": {"Si*": 7.1, "Br*": 0.9}, "change_in_solids": {"ZrSi(s)": -5.0, "ZrSi2(s)": 3.7}}]}, "simulated_window_up_to_400_°C": {"rev-vdW-DF2": "none", "r²SCAN+rVV10": "none", "optB88-vdW": "none", "RPBE": "none", "agreement": "No functional has one.", "rev-vdW-DF2, if every adsorbate crowds every other": "none", "rev-vdW-DF2, if a metal atom can join or leave the film with one halogen, as at a kink": "none"}}